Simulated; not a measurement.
{"formula": "Li8TaNb7O24", "space_group": "R3", "property": "point defect", "of": {"defect": "Ti on Ta's site"}, "method": {"name": "r²SCAN supercell at one k-point, searched from several starting structures in PBEsol, relaxed in VASP, given its energies by single points in our DFT code, corrected for its size, and set against HSE06's band edges, with VASP's changes of energy in a larger supercell of 160 atoms", "program": "VASP 6.6.1 for the supercells' structures, with our DFT code for their energies, our DFT code for the band edges and the permittivity, and pydefect 0.10.1 for the correction", "known_error": "Twenty-four acceptors' levels were 0.26 eV from measured ones on average, and mostly too deep; formation energies were 0.5 eV off for Schottky and Frenkel pairs, nearly all in halides, and a like calculation of neutral oxygen vacancies was 0.8 eV off; those tests had no larger supercell, with which 21 acceptors' error fell from 0.22 to 0.16 eV. All those tests but the oxygen vacancies' had VASP's energies for the supercells, and not our DFT code's. The cells weren't relaxed again in our DFT code, which would usually change the energies only slightly. A capture's relaxation and emission peak are more sensitive to that."}, "notes": ["Charges from +3 to −1 were calculated, in a supercell of 80 atoms whose images lie 10.3 Å apart. There, at one mean-value k-point, away from Γ, VASP relaxed 29 defect structures with PBEsol, and then, with r²SCAN, the best at each charge that the defect held. A relaxation stops, often at its first step in the second functional, once it is predicted to gain under 4 meV more in the first or 8 meV in the second, and that gain is counted. One that runs out of steps may have up to 50 meV left. The size correction (after Kumagai and Oba) uses a static permittivity of 25 to 40 by axis.", "Where Ti has a partly filled d or f shell, its levels are less sure, since r²SCAN misplaces such a shell.", "But for a few atoms, the crystal's cell is nearly 4 copies of a smaller one. The smaller cell's bands and phonon branches are folded into this one's zone, so a gap may be direct, or a state or mode lie at Γ, only by that folding.", "The remaining notes are on the crystal's structure and ground state.", "In a wide-gap oxide of Ti, V, Nb, Ta, Mo or W, the gap in r²SCAN is typically 0 to 15% below the measured edge of absorption, by our tests."], "caution": "Some of these results are doubtful; see the notes after them.", "structure": {"cell": {"a": 10.274, "c": 13.874}, "sites": [["Li", "3a", 0, 0, 0], ["Li", "3a", 0, 0, 0.4978], ["Li", "9b", 0.0001, 0.4999, 0.4984], ["Li", "9b", 0.1666, 0.8326, 0.3323], ["Ta", "3a", 0, 0, 0.7836], ["Nb", "3a", 0, 0, 0.2802], ["Nb", "9b", 0.0021, 0.5017, 0.281], ["Nb", "9b", 0.1666, 0.8334, 0.1135], ["O", "9b", 0.0222, 0.1717, 0.2171], ["O", "9b", 0.022, 0.3508, 0.7168], ["O", "9b", 0.0225, 0.6721, 0.2174], ["O", "9b", 0.0237, 0.8515, 0.7173], ["O", "9b", 0.1494, 0.4777, 0.217], ["O", "9b", 0.1497, 0.6719, 0.7173], ["O", "9b", 0.1616, 0.0185, 0.8834], ["O", "9b", 0.1615, 0.1445, 0.3839]], "relaxed_in": "r²SCAN", "starting_structure": "an ordered model of a disordered alloy, made by putting other elements into a structure from the Materials Project or the Crystallography Open Database and relaxing it with the learned potential PET-OMat"}, "values": {"host_band_gap_eV": 5.04, "stable_charges": [3, 2, -1], "further_charges_may_be_stable": true, "transition_levels": [{"charges": "+3/+2", "above_valence_band_eV": 1.11, "below_conduction_band_eV": 3.92}, {"charges": "+2/-1", "above_valence_band_eV": 1.3, "below_conduction_band_eV": 3.74}], "formation_energy_with_fermi_level_at_valence_band_top_eV": {"+3": -1.94, "+2": -0.83, "+1": 0.55, "0": 2.0, "-1": 3.08}, "formation_energy_with_fermi_level_in_mid_gap_eV": 0.56, "growth_for_these_energies": {"favours_the_defect": "most", "chemical_potentials_from_elements_at_0_K_eV": {"Ti": -7.78, "Ta": -8.36}, "in_equilibrium_with": ["O₂ gas at 1000 K and 1 bar", "solid LiNbO₃ from the Materials Project", "solid TiO₂ from the Materials Project", "solid Li₂TiO₃ from the Materials Project"]}, "unpaired_electrons": {"+3": 0, "+2": 1, "-1": 0}, "capture_of_a_carrier": {"charge_before": 0, "captures": "electron", "zero_phonon_line_eV": 3.97, "relaxation_energy_eV": 1.27, "mean_phonon_energy_meV": 57, "huang_rhys_factor": 22.3, "classical_barrier_to_nonradiative_capture_eV": 1.42, "emission_peak_if_radiative_eV": 2.69, "emission_width_at_300_K_eV": 0.71}}, "ground_state": {"method": "r²SCAN", "program": "our DFT code", "energy_above_hull_meV_per_atom": 0, "magnetic_order": "none"}, "notes_on_the_results": {"notes": ["Aligned by the mean electrostatic potential, HSE06's valence-band top lies 0.72 eV below r²SCAN's, and its conduction-band bottom 0.37 eV above r²SCAN's, whose gap is 3.95 eV with the supercell's settings. These values leave out spin–orbit coupling, which narrows the ground state's gap by 0.05 eV. Unless it is said below, a deep level stays put while those edges move, so its depth changes by that edge's shift.", "The formation energies and levels are from single points in our DFT code with r²SCAN, at the same k-point, on the structures that VASP relaxed: the perfect cell's and the defect's at charges of +3, +2, +1, 0 and −1. The elements' energies are our DFT code's too, as the chemical potentials are. The structures, the spins, the orbitals that decide which states count, the changes in the larger supercell and the relaxation that follows a capture are VASP's. So are r²SCAN's own gap and band edges above, and the energy by which the perfect crystal traps a carrier, which therefore compares only roughly with the energies here.", "With r²SCAN, VASP also relaxed the states that are stable or nearly so in a larger supercell, of 160 atoms whose images lie 12.7 Å apart, and corrected them likewise. That changed their energies by +0.34 eV at +3, +0.20 eV at +2, +0.11 eV at +1, 0.00 eV at 0 and +0.02 eV at −1. The results include those changes, while the structures, the relaxation that follows a capture and any other state's energy are the first cell's. Counting from the valence-band top, the first cell alone gave (+3/+2) at 1.25 eV; (+2/−1) at 1.36 eV. A still larger cell might move (+3/+2) by up to as much again, either way.", "The level (+2/−1) takes more than one electron at once (negative U), and there the charge +1 lies 0.08 eV higher and 0 lies 0.23 eV higher.", "At a charge of −1, it has 6 O at 1.85 to 2.12 Å, where Ta had 6 O at 1.90 to 2.10 Å. At a charge of +2, with one unpaired electron and 83% of the atoms' spin on two O, it has 6 O at 1.80 to 2.18 Å, where Ta had 6 O at 1.90 to 2.10 Å, and lies 0.4 Å off the site, and one O atom has moved 1.1 Å off its site. At a charge of +3, it has 5 O at 1.76 to 2.04 Å, where Ta had 6 O at 1.90 to 2.10 Å (of which 1 O is now 2.42 Å away), and lies 0.6 Å off the site, and one O atom has moved 1.5 Å off its site.", "At a charge of 0 the defect can capture an electron from the conduction-band bottom, which frees 3.97 eV. The atoms then move, by 2.2 amu^½ Å in mass-weighted distance, and give 1.27 eV to phonons, so the emission peaks at 2.69 eV. Of that relaxation, 0.36 eV is the correction for the cell's size, mostly for the ions' polarisation beyond it. The motion and its forces are only those within the cell. By the forces that set off that motion, the phonons' mean energy is 57 meV, and so the Huang–Rhys factor is 22. That makes the band 0.64 eV wide at half its height in the cold, and 0.71 eV at 300 K. The two states' parabolas cross 1.4 eV up, which is the classical barrier to capture without light. Any error in HSE06's gap passes into these energies. This capture is at the level (0/−1), 1.07 eV above the valence-band top and 3.97 eV below the conduction-band bottom. That isn't among the levels above, since the state at a charge of 0 misses being stable by 0.23 eV where it comes nearest. In that state, with one unpaired electron and 67% of the atoms' spin on one O, it has 6 O at 1.83 to 2.13 Å, where Ta had 6 O at 1.90 to 2.10 Å. Stiff modes rule the phonons' mean energy, so the Huang–Rhys factor is a lower bound. The electron is taken from its band's edge, though by this method it first traps itself in this crystal, by 0.40 eV, which would lower the zero-phonon line by as much. In our tests in GaN, this method's emission peaks were 0.15 to 0.9 eV too low.", "O₂ is taken as no richer than at 1000 K and 1 bar, and all else is at 0 K. With the Fermi level less than 0.65 eV above the valence-band top, or less than 1.96 eV below the conduction-band bottom, its energy is below zero, so it would form until it had pushed the Fermi level back.", "This Ti has no valence electron left to give once the defect's charge is −1, so at +3 the further holes are on the host's atoms, some of which may have formed a new bond. Only the nearest neighbours are listed, so longer bonds may be left out. In such a compound of Nb and Ta, HSE06's gap may be too wide as well as too narrow, and the levels' depths err with it. The edges' error also passes into the formation energies of charged states, and of those with a shallow or localised carrier."]}, "run_times": {"this_property": ["Our DFT code, HSE06 single point with band energies (40 atoms, 3×3×3 k-mesh, bands at 6 k-points): 4.4 min on 16 vCPUs (AMD EPYC).", "Our DFT code, r²SCAN single point with band energies (40 atoms, 54 k-points, bands at 4 k-points): 17 s on 16 vCPUs (AMD EPYC).", "Our DFT code, r²SCAN DFPT Γ-point phonons, permittivity and Born charges with their ground state (40 atoms, 3×3×3 k-mesh, further k-points of its own for the field's response): 2.0 min on 16 vCPUs (AMD EPYC).", "pydefect, finite-size charge corrections, 35 runs: 2 to 3 s each on 4 vCPUs, summing to 82 s.", "Our DFT code, r²SCAN single point, 6 runs (80 atoms, 1 k-point): from 16 s to 2.0 min (spin-polarised) on 4 vCPUs (Intel Xeon), summing to 5.3 min.", "Its runs, timed or not, include those on the perfect crystal, and any on an element, but not those behind its hull of competing phases."]}}